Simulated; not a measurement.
{"formula": "PuNb2O8", "space_group": "C2/m", "property": "orbital make-up of the electronic states", "method": {"name": "r²SCAN+U (U = 1 eV on Pu), with Löwdin's projections of the states", "program": "dft", "known_error": "We haven't tested it with a U on an f shell, and without a U another choice of orbitals often changes a share by 10 to 60% of itself, and typically moves a centre by 0.1 eV, or by 0.3 for an early metal's d and 0.7 for a metal's p."}, "notes": ["The DFT code projects the states on free atoms' orbitals, made orthogonal by Löwdin's method, and our own script averages over energy, so counts and shares are approximate.", "A shell's centre is the mean energy of the middle 80% of its filled states, over all its element's atoms, and its marks are the means around their 10% and 90% points. Its count includes its share of the bonds, so a formally empty shell has one too.", "What a shell has below the lowest energy that is counted, as in the 2s bands of N, O and F, is left out, so its count can be short.", "Energies are from the valence-band top, and states are counted down to −12 eV. A shell may have gaps between its marks, so its centre is a mean and needn't be a level. Weight in a distant band can pull a mark far out, and the centre too.", "The U lowers the filled states of the shell that it acts on and raises the empty ones, so these figures depend on its size.", "In reality the 5f states of Pu are much changed by spin–orbit coupling and by correlation, which are left out, so their figures are only a rough guide.", "The shares of the highest filled and the lowest empty state are means over any states that are degenerate with them. Those within 0.3 eV can differ, since a flatter band nearby can outweigh that state.", "The rest of the states lies in shells that aren't named, such as most elements' outer s, or in no orbital, as between the atoms. Most metals' empty p shells aren't projected on, so their neighbours' counts and shares take in part of that weight.", "The d shell of Pu is wide enough to take in part of the neighbours' states, so its weight in the filled states can be too high.", "The remaining notes are on the crystal's structure and ground state.", "r²SCAN+U can choose the wrong magnetic order, or give one to a crystal that really has none."], "caution": "The crystal's structure or ground state is in some doubt; see the notes after the results.", "values": {"filled_shells": {"Pu 6d": {"electrons_per_atom": 1.5, "centre_eV": -3.77, "lower_mark_eV": -4.9, "upper_mark_eV": -2.1}, "Pu 5f": {"electrons_per_atom": 4.8, "centre_eV": -1.83, "lower_mark_eV": -3.6, "upper_mark_eV": -0.5}, "Nb 4d": {"electrons_per_atom": 2.5, "centre_eV": -3.6, "lower_mark_eV": -4.9, "upper_mark_eV": -1.5}, "O 2p": {"electrons_per_atom": 4.6, "centre_eV": -2.47, "lower_mark_eV": -4.5, "upper_mark_eV": -0.7}}, "shares_within_0.3_eV_of_the_valence_band_top_percent": {"O 2p": 72, "Pu 5f": 23, "Nb 4d": 2, "the rest": 3}, "shares_within_0.3_eV_of_the_conduction_band_bottom_percent": {"Pu 5f": 92, "O 2p": 5, "Nb 4d": 1, "the rest": 1}, "shares_of_the_highest_filled_state_percent": {"O 2p": 75, "Pu 5f": 21, "Nb 4d": 1, "the rest": 3}, "shares_of_the_lowest_empty_state_percent": {"Pu 5f": 93, "O 2p": 4, "Nb 4d": 1, "the rest": 2}, "other_spins_edge_below_the_valence_band_top_eV": 0.21, "other_spins_edge_above_the_conduction_band_bottom_eV": 0.38, "top_and_bottom_have_opposite_spins": false}, "structure": {"cell": {"a": 9.355, "b": 5.786, "c": 5.238, "beta": 102.76}, "sites": [["Pu", "2a", 0, 0, 0], ["Nb", "4i", 0.3308, 0, 0.5018], ["O", "4i", 0.1101, 0, 0.7708], ["O", "4i", 0.4466, 0, 0.2631], ["O", "8j", 0.1698, 0.2156, 0.2919]], "relaxed_in": "r²SCAN+U (U = 1 eV on Pu)", "starting_structure": "a calculated one from the Alexandria database"}, "ground_state": {"method": "r²SCAN+U", "program": "dft", "energy_above_hull_meV_per_atom": 47, "magnetic_order": "ferromagnetic", "kind_of_order_is_decided_in_this_method": false}, "notes_on_the_results": {"notes": ["The remaining notes are on the crystal's structure and ground state.", "The ground state's moments on plutonium are the spins alone, without the orbital moments that spin–orbit coupling brings. The real moments on plutonium, and their order, may be quite different, or they may vanish.", "The magnetic order is undecided, since the lowest states are too close to rank with confidence.", "An order of the f orbitals strains the crystal by up to 0.7% and shifts atoms by up to 0.04 Å, which is averaged out in the structure that is given.", "The electrons with a U may settle in several states, and this is the lowest that a search found in this cell."]}, "run_times": {"this_property": ["r²SCAN+U single point with density of states (11 atoms, 5×5×5 k-mesh, 1,584-point k-mesh for the density of states, spin-polarised): 98 s on 16 vCPUs (Intel Xeon)."]}}